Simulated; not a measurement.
{"material": "NaPt3B", "space_group": "P6/mmm (191)", "method": "Plane-wave PAW DFT in our DFT code, on a perfect, fully ordered crystal, which may really be disordered, or stable only at another pressure or temperature. The main method, r²SCAN, relaxed it at 0 K within its space group, and searched its primitive cell for a lower electronic or magnetic state. Its Fermi surface is in r²SCAN, PBEsol, LAK (the meta-GGA of Lebeda, Aschebrock and Kümmel), HSE06 and r²SCAN with spin–orbit coupling, all from that structure and any moments, with no further search. Spin–orbit coupling is left out unless it's named. The interpolated bands were cut into sheets at a row of energies, for a thermal mean at 295 K, and Chambers's formula was summed over the electrons' semiclassical orbits on them, without magnetic breakdown. Except in any section on phonons, the scattering isn't calculated. Every state is assumed to have either the same mean free path λ or the same relaxation time, whose size then cancels from the weak-field Hall coefficient.", "definitions": "The Hall tensor R is that of E = (R B) × J, and is negative for electrons. Its mean is a third of its trace. The Hall density is 1/|eR|, from that mean, and counts the carriers only for a single round pocket. ρλ is the resistivity times an equal path, and its mean is that of the mean conductivity. The Hall mobility is the size of the mean R over the mean resistivity, so in an anisotropic metal it mixes directions. It's left out where the anisotropy is extreme, or puts it above the mobility for every choice of axes. The ballistic conductance is per area of the named plane. x lies along a, y in the plane of a and b, and z at right angles to both.", "tests": "Our tests, as shares of a Hall tensor's largest component (or of 0.5e-10 m³/C, if that is more), for assumed scattering: in the main method, finer meshes and sheets moved about 4,000 metals' tensors at 0 K by a median 0.3%, about one in 100 by over 10%, and the worst by 56%. Our own sum over the triangles stands in for the orbits where the usual sheets failed, where ρλ differs over tenfold between directions, or where the tensors at 0 and 295 K lie very far apart. In PBEsol, VASP with BoltzTraP2 repeated 131 cells of up to 8 atoms within a median 2.5% for equal paths and 5% for equal times, though a tenth were over about 20% off, and the worst 73%. The finer settings moved the mean transverse magnetoresistance at 100 T nm by a median 0.3% of itself and up to 20%, where it's over 0.001%. HSE06's k-mesh is twice as coarse as the others', and neither it nor the phonons' meshes were tested.", "lab_check": "Our Hall coefficients missed their lab check, which was fixed beforehand for equal paths. In 15 nonmagnetic compounds at room temperature, two of them silicides and none an aluminide, the main method's differed from the measured ones by a median 59%, with one sign wrong, and 5 of 14 elements' signs were wrong too. For equal times the compounds' differed by 57%, with no sign wrong. With the phonons' own scattering they differed by 39%, with no sign wrong, in the 14 that gave a value. Most of the measurements are of films or were read off figures, and three doubtful ones were left out. Other studies of three of our worst misses, which we looked for only afterwards, differ from those used by up to tenfold and lie nearer to ours, so these figures may overstate our errors up to twofold.", "doubts": ["Some of these results are doubtful; see the notes after them."], "with_the_phonons'_scattering": "Its phonons weren't calculated, so its stability is unchecked too.", "Hall_coefficient_at_295_K_for_assumed_scattering_1e-10_m3_C": {"r²SCAN": {"equal_mean_free_paths": {"field along a": -1.54, "field along c": 1.81, "mean": -0.422}, "equal_relaxation_times": {"field along a": -0.679, "field along c": -0.954, "mean": -0.771}}, "PBEsol": {"equal_mean_free_paths": {"field along a": -1.59, "field along c": 1.54, "mean": -0.544}, "equal_relaxation_times": {"field along a": -0.475, "field along c": -0.903, "mean": -0.618}}, "LAK": {"equal_mean_free_paths": {"field along a": -1.54, "field along c": 1.98, "mean": -0.366}, "equal_relaxation_times": {"field along a": -0.903, "field along c": -1.02, "mean": -0.941}}, "HSE06": {"equal_mean_free_paths": {"field along a": -1.78, "field along c": 2.78, "mean": -0.258}, "equal_relaxation_times": {"field along a": -1.21, "field along c": -1.74, "mean": -1.38}}, "r²SCAN with spin–orbit coupling": {"equal_mean_free_paths": {"field along a": -1.4, "field along c": 1.59, "mean": -0.404}, "equal_relaxation_times": {"field along a": -0.42, "field along c": -1.44, "mean": -0.759}}}, "its_mean_for_equal_paths": {"sign": "All 5 methods with a value have it negative, though they share that assumption.", "range_across_methods_1e-10_m3_C": 0.286, "as_percent_of_their_mean_size": 72.0}, "from_that_mean": {"r²SCAN": {"sign": "as of electrons", "Hall_density_1e22_per_cm3": 14.8, "Hall_density_per_atom": 2.18, "Hall_mobility_for_each_nm_of_path_cm2_V_s": 0.316}, "PBEsol": {"sign": "as of electrons", "Hall_density_1e22_per_cm3": 11.5, "Hall_density_per_atom": 1.7, "Hall_mobility_for_each_nm_of_path_cm2_V_s": 0.419}, "LAK": {"sign": "as of electrons", "Hall_density_1e22_per_cm3": 17.1, "Hall_density_per_atom": 2.52, "Hall_mobility_for_each_nm_of_path_cm2_V_s": 0.271}, "r²SCAN with spin–orbit coupling": {"sign": "as of electrons", "Hall_density_1e22_per_cm3": 15.4, "Hall_density_per_atom": 2.28, "Hall_mobility_for_each_nm_of_path_cm2_V_s": 0.291}}, "by_band_in_r²SCAN_for_equal_paths": {"about": "The bands near the Fermi level, upwards in energy, but for those with next to no part. Two that a screw axis sticks together on a face of the zone count as one.", "bands": [{"percent_of_the_conductivity": 0.1, "part_of_the_mean_Hall_coefficient_1e-10_m3_C": 0.088}, {"percent_of_the_conductivity": 0.3, "part_of_the_mean_Hall_coefficient_1e-10_m3_C": 0.14}, {"percent_of_the_conductivity": 6.3, "part_of_the_mean_Hall_coefficient_1e-10_m3_C": 0.862}, {"percent_of_the_conductivity": 9.8, "part_of_the_mean_Hall_coefficient_1e-10_m3_C": 0.646}, {"percent_of_the_conductivity": 34.2, "part_of_the_mean_Hall_coefficient_1e-10_m3_C": 1.1}, {"percent_of_the_conductivity": 41.8, "part_of_the_mean_Hall_coefficient_1e-10_m3_C": -2.4}, {"percent_of_the_conductivity": 7.5, "part_of_the_mean_Hall_coefficient_1e-10_m3_C": -0.858}]}, "magnetoresistance": {"about": "The rise of the resistivity in a field, in % and to no finer than 0.001, for equal paths. It depends only on the field times the path. A mean is over fields and currents along x, y and z. These values have no lab check.", "transverse_mean": {"r²SCAN": {"100 T nm": 1.5, "1000 T nm": 44.0}, "PBEsol": {"100 T nm": 1.5, "1000 T nm": 43.0}, "LAK": {"100 T nm": 1.4, "1000 T nm": 44.0}, "HSE06": {"100 T nm": 1.6, "1000 T nm": 45.0}, "r²SCAN with spin–orbit coupling": {"100 T nm": 1.3, "1000 T nm": 44.0}}, "longitudinal_mean": {"r²SCAN": {"100 T nm": 0.33, "1000 T nm": 5.4}, "PBEsol": {"100 T nm": 0.36, "1000 T nm": 5.5}, "LAK": {"100 T nm": 0.3, "1000 T nm": 5.6}, "HSE06": {"100 T nm": 0.39, "1000 T nm": 6.3}, "r²SCAN with spin–orbit coupling": {"100 T nm": 0.22, "1000 T nm": 5.1}}, "in_r²SCAN_at_100_T_nm": {"field along x": {"current along x": 0.39, "current along y": 0.96, "current along z": 1.6}, "field along y": {"current along x": 0.96, "current along y": 0.4, "current along z": 1.6}, "field along z": {"current along x": 1.9, "current along y": 1.9, "current along z": 0.22}}}, "Fermi_surface": {"r²SCAN": {"rho_lambda_1e-16_ohm_m2": {"along a": 13.9, "along c": 12.4, "mean": 13.4}, "mean_speed_1e5_m_s": 8.07, "ballistic_conductance_1e15_S_m2": {"(0001)": 0.551, "(10-10)": 0.51, "(11-20)": 0.533, "(10-11)": 0.586}}, "PBEsol": {"rho_lambda_1e-16_ohm_m2": {"along a": 13.6, "along c": 11.9, "mean": 13.0}, "mean_speed_1e5_m_s": 7.73, "ballistic_conductance_1e15_S_m2": {"(0001)": 0.575, "(10-10)": 0.521, "(11-20)": 0.546, "(10-11)": 0.603}}, "LAK": {"rho_lambda_1e-16_ohm_m2": {"along a": 13.8, "along c": 12.8, "mean": 13.5}, "mean_speed_1e5_m_s": 8.15, "ballistic_conductance_1e15_S_m2": {"(0001)": 0.533, "(10-10)": 0.509, "(11-20)": 0.532, "(10-11)": 0.58}}, "HSE06": {"rho_lambda_1e-16_ohm_m2": {"along a": 15.7, "along c": 13.0, "mean": 14.7}, "mean_speed_1e5_m_s": 8.79, "ballistic_conductance_1e15_S_m2": {"(0001)": 0.518, "(10-10)": 0.458, "(11-20)": 0.474, "(10-11)": 0.537}}, "r²SCAN with spin–orbit coupling": {"rho_lambda_1e-16_ohm_m2": {"along a": 14.4, "along c": 12.9, "mean": 13.9}, "mean_speed_1e5_m_s": 7.53, "ballistic_conductance_1e15_S_m2": {"(0001)": 0.528, "(10-10)": 0.494, "(11-20)": 0.515, "(10-11)": 0.564}}}, "at_0_K": {"Hall_coefficient_1e-10_m3_C": {"r²SCAN": {"equal_mean_free_paths": {"field along a": -1.56, "field along c": 1.8, "mean": -0.44}, "equal_relaxation_times": {"field along a": -0.706, "field along c": -0.963, "mean": -0.792}}}, "largest_change_of_a_component_with_finer_meshes_and_sheets_in_r²SCAN": {"equal_mean_free_paths": {"1e-10_m3_C": 0.003, "percent_of_the_largest_component": 0.2}, "equal_relaxation_times": {"1e-10_m3_C": 0.009, "percent_of_the_largest_component": 0.9}}}, "copper_calculated_likewise": {"Hall_coefficient_at_295_K_1e-10_m3_C": {"with_the_phonons'_scattering": {"r²SCAN": -0.399, "PBEsol": -0.389, "RPBE": -0.477}, "equal_mean_free_paths": {"r²SCAN": -0.357, "PBEsol": -0.358, "LAK": -0.35, "HSE06": -0.375}, "equal_relaxation_times": {"r²SCAN": -0.452, "PBEsol": -0.453, "LAK": -0.444, "HSE06": -0.472}}, "transverse_magnetoresistance_at_100_T_nm_percent": {"r²SCAN": 0.027, "PBEsol": 0.027, "LAK": 0.027, "HSE06": 0.028}}, "structure_in_r²SCAN": {"conventional_cell": {"lengths_A": [5.559, 5.559, 5.5227], "angles_deg": [90.0, 90.0, 120.0]}, "primitive_vectors_A": [[5.559, 0.0, 0.0], [-2.7795, 4.8143, 0.0], [0.0, 0.0, 5.5227]], "fractional_sites": [["Na", 0.0, 0.0, 0.0], ["Na", 0.0, 0.0, 0.5], ["Pt", 0.5, 0.0, 0.2577], ["Pt", 0.0, 0.5, 0.2577], ["Pt", 0.5, 0.5, 0.2577], ["Pt", 0.0, 0.5, 0.7423], ["Pt", 0.5, 0.0, 0.7423], ["Pt", 0.5, 0.5, 0.7423], ["B", 0.3333, 0.6667, 0.0], ["B", 0.6667, 0.3333, 0.0]]}, "notes_on_the_results": {"doubts": ["For a field along at least one axis, the Hall coefficient's sign depends on the scattering.", "In r²SCAN its bands' parts of the mean Hall coefficient for equal paths nearly cancel, so unequal scattering could change even its sign."]}, "run_times": ["r²SCAN relaxation of the crystal, with a search for lower electronic states, in our DFT code (10 atoms): 159 s on 32 vCPUs (Intel Xeon).", "r²SCAN Fermi sheets at 295 K, with their orbits in a magnetic field, in our DFT code (10 atoms): 1,168 s on 16 vCPUs (AMD EPYC 9755).", "r²SCAN Fermi sheets at 0 K, with their orbits in a magnetic field, in our DFT code, 2 runs (10 atoms): 30 to 38 s each on 16 vCPUs (AMD EPYC, Intel Xeon).", "PBEsol Fermi sheets at 295 K, with their orbits in a magnetic field, in our DFT code (10 atoms): 233 s on 16 vCPUs (Intel Xeon).", "LAK Fermi sheets at 295 K, with their orbits in a magnetic field, in our DFT code (10 atoms): 170 s on 16 vCPUs (AMD EPYC).", "HSE06 Fermi sheets at 295 K, with their orbits in a magnetic field, in our DFT code (10 atoms): 164 s on 16 vCPUs (AMD EPYC).", "r²SCAN with spin–orbit coupling Fermi sheets at 295 K, with their orbits in a magnetic field, in our DFT code (10 atoms): 185 s on 16 vCPUs (Intel Xeon)."]}